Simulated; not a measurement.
{"formula": "ZnBeGe2N4", "space_group": "I-4", "property": "point defect", "of": {"defect": "Be vacancy"}, "method": {"name": "r²SCAN supercell at one k-point, searched from several starting structures in PBEsol, corrected for its size, and set against HSE06's band edges", "program": "VASP 6.6.1, with our DFT code for the band edges and the permittivity, and pydefect 0.10.1 for the correction"}, "notes": ["Charges from +4 to −2 were calculated, in a supercell of 80 atoms whose images lie 9.7 Å apart. There, at one mean-value k-point, away from Γ, VASP relaxed 36 defect structures with PBEsol, and then, with r²SCAN, the best at each charge that the defect held. A relaxation stops, often at its first step in the second functional, once it is predicted to gain under 4 meV more in the first or 8 meV in the second, and that gain is counted. One that runs out of steps may have up to 50 meV left. The size correction (after Kumagai and Oba) uses a static permittivity of 9.7 to 9.8 by axis.", "At a charge of 0 or above, the vacancy's holes can bond the anions around it in many ways. So further starting structures brought those anions together, or moved one towards the empty site. The most promising new structures, if any, were also relaxed in r²SCAN, and count where it finds them clearly lower. A still lower one isn't ruled out.", "The remaining notes are on the crystal's structure and ground state.", "The gap in r²SCAN is typically 20 to 30% too narrow, by our tests."], "caution": "Some of these results are doubtful; see the notes after them.", "structure": {"cell": {"a": 4.352, "c": 8.648}, "sites": [["Zn", "2a", 0, 0, 0], ["Be", "2c", 0, 0.5, 0.25], ["Ge", "2b", 0, 0, 0.5], ["Ge", "2d", 0, 0.5, 0.75], ["N", "8g", 0.2286, 0.2429, 0.3658]], "relaxed_in": "r²SCAN", "starting_structure": "a calculated one from the Open Quantum Materials Database"}, "values": {"host_band_gap_eV": 3.83, "stable_charges": [-1, -2], "further_charges_may_be_stable": true, "transition_levels": [{"charges": "-1/-2", "above_valence_band_eV": 1.71, "below_conduction_band_eV": 2.12}], "formation_energy_with_fermi_level_at_valence_band_top_eV": {"-1": 6.74, "-2": 8.45}, "formation_energy_with_fermi_level_in_mid_gap_eV": 4.62, "growth_for_these_energies": {"chemical_potentials_from_elements_at_0_K_eV": {"Be": -1.71}, "in_equilibrium_with": ["the phases into which the crystal would decompose, in its place", "elemental Ge", "elemental Zn", "solid BeGeN₂ from the Materials Project", "solid ZnGeN₂ from the Materials Project"]}, "unpaired_electrons": {"-1": 1, "-2": 0}, "capture_of_a_carrier": {"charge_before": -1, "captures": "electron", "zero_phonon_line_eV": 2.12, "relaxation_energy_eV": 0.23, "mean_phonon_energy_meV": null, "huang_rhys_factor": null, "classical_barrier_to_nonradiative_capture_eV": null, "emission_peak_if_radiative_eV": 1.89, "emission_width_at_300_K_eV": 0.26}}, "ground_state": {"method": "r²SCAN", "program": "our DFT code", "energy_above_hull_meV_per_atom": 38, "magnetic_order": "none"}, "notes_on_the_results": {"notes": ["Aligned by the mean electrostatic potential, HSE06's valence-band top lies 0.63 eV below r²SCAN's, and its conduction-band bottom 0.23 eV above r²SCAN's, whose gap is 2.96 eV with the supercell's settings. Unless it is said below, a deep level stays put while those edges move, so its depth changes by that edge's shift.", "It isn't clear whether one of its orbitals shifts with a band edge from r²SCAN to HSE06, which leaves its donor level and its acceptor level unsettled.", "At a charge of −2, its 4 nearest N (at first 1.80 Å away) move about 0.2 Å outwards. At a charge of −1, with one unpaired electron and 64% of the atoms' spin on four N, its 4 nearest N (at first 1.80 Å away) move about 0.2 Å outwards. At a charge of +2, one N atom nearby moves 2.0 Å, into the empty site, and then has 2 N at 1.45 Å.", "By these energies the crystal can't form from N₂ at 1000 K and 1 bar (−1.03 eV for N), so, of the growths that its competing phases allow, the one that needs the least of that gas is taken, whether or not it is the best. These energies put the crystal 38 meV per atom above its competing phases of other formulas, so it is taken as level with them, which narrows the chemical potentials' range or fixes them.", "At a charge of −1 the defect can capture an electron from the conduction-band bottom, which frees 2.12 eV. The atoms then move, by 0.6 amu^½ Å in mass-weighted distance, and give 0.23 eV to phonons, so the emission peaks at 1.89 eV. Of that relaxation, 0.15 eV is the correction for the cell's size, mostly for the ions' polarisation beyond it. The motion and its forces are only those within the cell. They relax too little within the cell for the phonons' energy to be told from noise, but by a classical estimate the band is 0.26 eV wide at half its height at 300 K. As it came, that energy is 76 meV, for a Huang–Rhys factor of 3.1, which is only for information. The two states' parabolas cross 3.9 eV up, which is the classical barrier to capture without light. Any error in HSE06's gap passes into these energies. With so little relaxation the barrier can't be told from noise either. In our tests in GaN, this method's emission peaks were 0.15 to 0.9 eV too low.", "The energy at a charge of +2 turns on whether one of its orbitals shifts with a band edge from r²SCAN to HSE06, so neither that nor its levels are settled. Whether a charge more positive than −1 is stable isn't known, since that turns on an energy that this method can't give.", "These numbers aren't settled, and are only for information. With the Fermi level at the valence-band top, the formation energy came out at 4.91 eV at a charge of +4, 4.58 eV at +3, 4.58 eV at +2, 5.44 eV at +1 and 6.16 eV at 0. Counted from the valence-band top, the runs put the level (+2/−1) at 0.72 eV.", "Only the nearest neighbours are listed, so longer bonds may be left out. HSE06 often makes so wide a gap too narrow, by a few tenths of an eV or, in the widest, by over 2 eV, so levels may lie further from one edge or both than is given, and one just inside the true gap may be missed. The edges' error also passes into the formation energies of charged states, and of those with a shallow or localised carrier."], "on_the_method": {"known_error": "This sort of defect wasn't checked systematically, but donors' levels deeper than 0.1 eV were 0.4 eV from measured ones on average, and anion vacancies' 0.6 eV; formation energies were 0.5 eV off for Schottky and Frenkel pairs, nearly all in halides, and a like calculation of neutral oxygen vacancies was 0.8 eV off."}}, "run_times": {"this_property": ["Our DFT code, r²SCAN single point (8 atoms, 128 k-points): 4 s on 4 vCPUs (AMD EPYC 9R45).", "Our DFT code, HSE06 single point (8 atoms, 128 k-points): 15 s on 16 vCPUs (AMD EPYC).", "Our DFT code, r²SCAN single point with band energies (8 atoms, 245 k-points, bands at 4 k-points): 8 s on 4 vCPUs (AMD EPYC).", "Our DFT code, r²SCAN DFPT Γ-point phonons, permittivity and Born charges with their ground state (8 atoms, 6×6×6 k-mesh, further k-points of its own for the field's response): 18 s on 16 vCPUs (AMD EPYC).", "pydefect, finite-size charge corrections, 46 runs: 2 to 4 s each on 4 vCPUs (AMD EPYC), summing to 1.7 min.", "Its runs, timed or not, include those on the perfect crystal, and any on an element, but not those behind its hull of competing phases."]}}